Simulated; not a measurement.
{"material": "amorphous SiO₂/largely crystalline HfO₂ with an oxide layer of 75% B and 25% Hg", "family": "dipole layers between amorphous silica and largely crystalline hafnia", "design": {"dopant": "Hg", "codopant": "B", "share": 75}, "added_cations_1e14_per_cm2": {"B": 5.44, "Hg": 1.81}, "method": "Learned potentials made this structure. NEP89 quenched the two films, and PET-MAD relaxed them, and then, with every mass set to 25 u, melted the middle of the stack at 5000 K, held it at 3200 K for 4.5 ps, cooled it to 1400 K in 9 ps and then to 100 K, and relaxed it. r²SCAN at 500 eV (PAW, Γ point, dipole correction) then relaxed it for up to 12 steps, towards 0.12 eV/Å. Atoms tagged 0 stayed where the potentials put them, and those tagged 2 moved as one body. The undoped stacks' and crystalline oxides' values were calculated beforehand in the DFT code, with the same PAW files. A threshold shift is the vacuum step of a blank, which is the same stack with a layer of HfO₂, less this stack's.", "check_against_measurements": "This method missed its check: for six elements, differences between mean shifts were 0.32 V off, where 0.25 was allowed and predicting no change gives 0.44. That supports a large change's direction, and not its size. The other quantities are unchecked. No measured shift was compared for B. No measured shift was compared for Hg.", "limits": "There is no silicon channel, gate metal or fixed charge, and the layer was put at the interface by hand. The potentials have no explicit long-range electrostatics. PET-MAD's energies favour large dipoles more than r²SCAN's do, so it probably exaggerates differences between layers. The slab's free faces can set its gap. The melt's height is fixed by an assumed volume for each oxide, which the added thickness mostly repeats.", "note": "This is one small glass. Its step scatters from glass to glass by 0.6 to 1.2 V, depending on the layer, so only the mean of many is a prediction. A state's shares are as the DFT code divides it among the atoms, and another division would give other shares.", "zero_of_the_shifts": "The blank only adds HfO₂ to HfO₂, which should shift nothing, yet its vacuum step lies 0.26 ± 0.05 V from that of the stack with no layer, for an unknown cause. So the zero of these shifts is unsure by about that much, and those from the blank were mostly more negative than the measured ones.", "threshold_shift_of_all_cells_V": {"mean": -0.563, "standard_error": 0.1, "cells": 96, "mean_from_the_stack_with_no_layer": -0.303}, "left_out_of_the_mean_because": "the gap was under 0.2 eV", "r2SCAN": {"vacuum_step_hafnia_less_silica_eV": 0.085, "slab_gap_eV": 0.054, "highest_filled_state_shares": {"O": 0.76, "Si": 0.0, "Hf": 0.04, "Hg": 0.19, "B": 0.01}, "lowest_empty_state_shares": {"O": 0.54, "Si": 0.0, "Hf": 0.02, "Hg": 0.42, "B": 0.01}, "threshold_shift_V": -0.969, "largest_force_left_eV_per_angstrom": 1.028, "dopants": {"B": {"effective_coordination_number": 2.96, "oxygen_bond_angstrom": 1.374, "share_of_its_oxygens_on_Si": 0.35, "share_of_its_oxygens_on_Hf": 0.65}, "Hg": {"effective_coordination_number": 3.49, "oxygen_bond_angstrom": 2.351, "share_of_its_oxygens_on_Si": 0.17, "share_of_its_oxygens_on_Hf": 0.83}}, "Si_O_Si_bridges": 43, "oxygens_on_one_Si": 10, "O_O_bonds": 0}, "structure_from_the_learned_potentials": {"cell_angstrom": [10.5, 10.5, 29.0], "elements": "O Si O O O O Si O O O Si O O Si O O Si Si Si O O Si O O O Si Si O Si O O O Si O O Si Si O O Si O Si O Si O O O O Si Si O O Si O O Si O O Si O O O O O O O Si O O O Si O O O Hf O O O O O Hf O O Hf O O Hf O O O Hf O O O Hf O O O Hf O Hf O O O O O O O O O O O Hf O O Hf Hf Hf O O Hf O O Hf Hf Hf Hf Hf Hf Hf O O O Hf Hf Hf O O O O O O Hf O O O Hg B O B B B O O O O B O O O O Hg B", "tags": "0100100010110011011101001011001101001001100010000001001000010111011011111122122211121122122121122121112221121222221121222221212221111111211112121111111111111111111", "positions_angstrom": [[7.891, 5.193, 6.464], [9.249, 1.8, 10.534], [6.822, 0.282, 8.193], [1.609, 0.13, 8.144], [1.73, 2.071, 10.379], [0.536, 1.276, 6.022], [8.693, 3.921, 7.128], [8.406, 7.182, 8.165], [0.798, 6.485, 15.365], [0.491, 7.145, 8.057], [8.856, 4.714, 10.252], [7.747, 1.873, 9.987], [2.058, 3.404, 5.514], [9.74, 7.282, 9.103], [9.767, 6.074, 10.209], [7.29, 9.319, 10.103], [4.563, 2.6, 8.402], [9.959, 7.765, 13.16], [3.6, 4.998, 12.755], [7.397, 5.189, 10.823], [5.439, 8.671, 7.897], [8.742, 9.385, 10.856], [3.94, 5.146, 5.375], [1.858, 6.798, 5.784], [2.522, 4.772, 9.689], [4.308, 0.776, 6.074], [5.896, 5.776, 10.958], [3.304, 7.314, 10.033], [6.03, 9.64, 9.047], [7.02, 7.79, 5.991], [3.301, 8.575, 12.168], [2.846, 3.753, 12.048], [7.302, 1.797, 8.459], [9.802, 8.751, 9.769], [4.41, 7.724, 5.629], [0.564, 7.515, 6.461], [4.293, 8.27, 10.908], [9.622, 7.086, 5.833], [4.414, 2.258, 5.325], [2.737, 3.356, 10.5], [9.23, 0.395, 11.375], [1.221, 1.483, 8.946], [6.127, 2.892, 8.5], [3.434, 6.524, 6.111], [5.118, 5.075, 12.208], [3.928, 3.719, 7.448], [5.436, 10.142, 5.716], [4.317, 1.161, 7.665], [8.194, 6.815, 6.584], [3.628, 3.622, 5.859], [8.135, 2.38, 7.176], [1.008, 8.006, 12.58], [0.884, 2.815, 6.443], [3.536, 6.479, 7.721], [10.128, 1.418, 9.218], [1.424, 10.497, 6.522], [8.848, 4.271, 8.688], [2.868, 0.084, 5.786], [5.616, 8.594, 6.28], [9.483, 3.376, 11.029], [0.703, 9.109, 6.203], [5.645, 7.376, 11.204], [1.52, 3.834, 14.709], [4.777, 9.631, 10.125], [10.112, 3.799, 6.354], [4.066, 2.651, 9.914], [3.572, 5.945, 9.221], [1.507, 2.741, 7.959], [5.074, 5.423, 9.593], [4.084, 9.346, 15.473], [1.594, 7.05, 16.596], [3.194, 4.328, 16.459], [6.361, 8.5, 19.536], [10.22, 8.652, 19.851], [10.09, 0.596, 22.146], [8.343, 9.98, 21.859], [10.078, 1.03, 19.964], [6.591, 9.658, 23.671], [8.341, 7.256, 21.667], [8.338, 2.006, 21.659], [10.217, 4.816, 14.739], [1.196, 8.351, 17.44], [5.156, 3.651, 19.051], [4.84, 8.51, 23.248], [10.334, 6.065, 20.049], [9.757, 4.629, 16.597], [1.339, 8.512, 23.251], [1.339, 4.733, 21.861], [4.873, 0.962, 17.466], [4.839, 9.981, 21.856], [8.339, 3.257, 23.245], [8.37, 3.603, 18.973], [8.34, 4.731, 21.859], [9.478, 1.529, 17.055], [8.331, 8.015, 19.491], [3.091, 1.965, 23.615], [3.094, 7.216, 23.624], [8.889, 3.32, 14.377], [6.59, 5.845, 22.15], [3.081, 0.713, 20.085], [8.061, 1.988, 15.507], [1.009, 3.713, 19.107], [4.838, 4.732, 21.86], [6.586, 7.217, 23.619], [6.589, 1.965, 23.613], [3.108, 5.836, 20.076], [8.346, 9.765, 18.452], [4.836, 7.257, 21.664], [3.137, 8.419, 19.448], [4.838, 2.006, 21.659], [10.086, 1.964, 23.618], [1.339, 9.982, 21.858], [3.089, 0.596, 22.144], [1.336, 7.259, 21.669], [1.174, 0.838, 17.629], [9.894, 4.829, 18.522], [8.341, 8.509, 23.25], [3.025, 4.54, 18.554], [3.088, 9.658, 23.671], [1.336, 2.009, 21.661], [4.838, 3.257, 23.245], [10.091, 9.656, 23.675], [10.087, 7.214, 23.627], [1.293, 7.586, 19.497], [10.089, 5.847, 22.153], [1.404, 1.774, 19.51], [1.338, 3.259, 23.247], [6.592, 0.594, 22.143], [3.088, 5.847, 22.152], [4.912, 5.578, 15.998], [8.321, 6.33, 18.342], [3.784, 4.6, 14.331], [6.559, 0.928, 19.992], [6.785, 4.76, 18.506], [4.802, 7.368, 19.597], [8.295, 1.106, 18.965], [6.589, 4.405, 23.673], [6.38, 5.912, 20.089], [9.611, 6.224, 13.393], [3.043, 2.577, 18.566], [4.723, 6.027, 17.944], [10.089, 4.404, 23.675], [4.754, 1.705, 19.382], [3.088, 4.405, 23.675], [6.044, 1.651, 15.379], [8.86, 8.394, 12.109], [3.337, 0.866, 13.564], [0.093, 0.793, 16.784], [8.582, 0.265, 14.701], [9.675, 10.002, 14.899], [4.169, 8.023, 15.482], [5.887, 1.459, 16.716], [1.549, 5.981, 17.89], [6.53, 4.674, 16.479], [7.045, 1.882, 17.415], [9.848, 8.738, 14.446], [2.693, 4.175, 15.191], [0.228, 0.018, 15.665], [2.703, 6.324, 12.675], [3.172, 7.157, 16.021], [5.254, 7.293, 15.063], [2.72, 10.217, 16.711], [2.3, 7.64, 12.482]]}, "structure_after_r2SCAN": {"cell_angstrom": [10.5, 10.5, 29.0], "elements": "O Si O O O O Si O O O Si O O Si O O Si Si Si O O Si O O O Si Si O Si O O O Si O O Si Si O O Si O Si O Si O O O O Si Si O O Si O O Si O O Si O O O O O O O Si O O O Si O O O Hf O O O O O Hf O O Hf O O Hf O O O Hf O O O Hf O O O Hf O Hf O O O O O O O O O O O Hf O O Hf Hf Hf O O Hf O O Hf Hf Hf Hf Hf Hf Hf O O O Hf Hf Hf O O O O O O Hf O O O Hg B O B B B O O O O B O O O O Hg B", "tags": "0100100010110011011101001011001101001001100010000001001000010111011011111122122211121122122121122121112221121222221121222221212221111111211112121111111111111111111", "positions_angstrom": [[7.891, 5.193, 6.464], [9.249, 1.808, 10.535], [6.822, 0.282, 8.193], [1.609, 0.13, 8.144], [1.75, 2.084, 10.38], [0.536, 1.276, 6.022], [8.693, 3.921, 7.128], [8.406, 7.182, 8.165], [1.025, 6.655, 15.633], [0.491, 7.145, 8.057], [8.866, 4.711, 10.243], [7.753, 1.887, 9.981], [2.058, 3.404, 5.514], [9.74, 7.282, 9.103], [9.774, 6.073, 10.209], [7.299, 9.34, 10.14], [4.563, 2.6, 8.402], [10.065, 7.937, 13.296], [3.669, 4.988, 12.849], [7.407, 5.175, 10.82], [5.439, 8.671, 7.897], [8.758, 9.392, 10.895], [3.94, 5.146, 5.375], [1.858, 6.798, 5.784], [2.545, 4.769, 9.736], [4.308, 0.776, 6.074], [5.91, 5.765, 10.95], [3.315, 7.304, 10.066], [6.03, 9.64, 9.047], [7.02, 7.79, 5.991], [3.396, 8.532, 12.234], [2.92, 3.741, 12.116], [7.302, 1.797, 8.459], [9.795, 8.737, 9.801], [4.41, 7.724, 5.629], [0.564, 7.515, 6.461], [4.322, 8.254, 10.919], [9.622, 7.086, 5.833], [4.414, 2.258, 5.325], [2.772, 3.354, 10.549], [9.233, 0.415, 11.39], [1.221, 1.483, 8.946], [6.127, 2.892, 8.5], [3.434, 6.524, 6.111], [5.157, 5.091, 12.231], [3.928, 3.719, 7.448], [5.436, 10.142, 5.716], [4.317, 1.161, 7.665], [8.194, 6.815, 6.584], [3.628, 3.622, 5.859], [8.135, 2.38, 7.176], [1.087, 8.022, 12.638], [0.884, 2.815, 6.443], [3.536, 6.479, 7.721], [10.132, 1.422, 9.225], [1.424, 10.497, 6.522], [8.848, 4.271, 8.688], [2.868, 0.084, 5.786], [5.616, 8.594, 6.28], [9.486, 3.379, 11.035], [0.703, 9.109, 6.203], [5.685, 7.371, 11.191], [1.696, 4.008, 14.964], [4.782, 9.617, 10.131], [10.112, 3.799, 6.354], [4.089, 2.66, 9.927], [3.575, 5.943, 9.226], [1.507, 2.741, 7.959], [5.083, 5.424, 9.589], [4.228, 9.406, 15.666], [1.855, 7.191, 16.85], [3.447, 4.45, 16.646], [6.582, 8.623, 19.622], [10.428, 8.736, 19.972], [10.329, 0.742, 22.441], [8.582, 10.126, 22.154], [10.349, 1.18, 20.292], [6.83, 9.804, 23.966], [8.58, 7.402, 21.962], [8.577, 2.152, 21.955], [10.404, 5.013, 15.009], [1.518, 8.522, 17.688], [5.399, 3.809, 19.386], [5.078, 8.656, 23.544], [10.539, 6.216, 20.308], [9.966, 4.772, 16.871], [1.578, 8.658, 23.547], [1.578, 4.879, 22.157], [5.127, 0.927, 17.86], [5.078, 10.127, 22.152], [8.578, 3.403, 23.541], [8.594, 3.706, 19.258], [8.579, 4.877, 22.155], [9.742, 1.66, 17.379], [8.518, 8.044, 19.831], [3.33, 2.111, 23.911], [3.333, 7.362, 23.919], [9.117, 3.472, 14.696], [6.829, 5.991, 22.446], [3.318, 0.865, 20.37], [8.358, 2.188, 15.918], [1.269, 3.873, 19.358], [5.076, 4.878, 22.156], [6.825, 7.363, 23.914], [6.828, 2.111, 23.909], [3.33, 5.993, 20.313], [8.626, 9.932, 18.968], [5.075, 7.403, 21.959], [3.412, 8.55, 19.573], [5.076, 2.152, 21.955], [10.325, 2.11, 23.914], [1.578, 10.128, 22.154], [3.328, 0.742, 22.44], [1.575, 7.405, 21.965], [1.402, 0.97, 17.989], [10.127, 4.952, 18.799], [8.58, 8.655, 23.545], [3.285, 4.666, 18.787], [3.327, 9.804, 23.967], [1.575, 2.155, 21.957], [5.077, 3.403, 23.541], [10.33, 9.802, 23.97], [10.326, 7.36, 23.923], [1.584, 7.652, 19.781], [10.328, 5.993, 22.449], [1.653, 1.948, 19.82], [1.577, 3.405, 23.543], [6.83, 0.74, 22.439], [3.327, 5.993, 22.448], [5.184, 5.621, 16.199], [8.528, 6.398, 18.6], [3.956, 4.671, 14.453], [6.79, 1.073, 20.316], [6.998, 4.906, 18.768], [5.059, 7.482, 19.87], [8.55, 1.436, 19.457], [6.828, 4.551, 23.969], [6.686, 6.105, 20.358], [9.69, 6.442, 13.735], [3.32, 2.714, 18.83], [5.045, 6.119, 18.154], [10.328, 4.55, 23.971], [4.996, 1.876, 19.77], [3.326, 4.551, 23.971], [6.319, 1.532, 15.748], [8.939, 8.466, 12.208], [6.065, -0.436, 14.438], [0.355, 0.884, 17.122], [8.823, 0.479, 15.055], [9.933, 10.192, 15.163], [4.394, 8.064, 15.713], [6.156, 1.411, 17.131], [1.797, 6.142, 18.151], [6.755, 4.66, 16.706], [7.254, 1.976, 17.79], [10.085, 9.027, 14.492], [2.909, 4.31, 15.377], [0.469, 0.088, 16.009], [2.74, 6.302, 12.798], [3.438, 7.229, 16.3], [5.506, 7.388, 15.295], [3.13, 10.153, 17.52], [2.371, 7.621, 12.561]]}, "run_times": ["melt and quench of 2 cells with the learned potential PET-MAD, 64 runs (163 atoms): 2,008 to 6,392 s each on 4 vCPUs (AMD EPYC, Intel Xeon).", "r²SCAN relaxation, 120 runs (163 atoms): 135 to 1,587 s each on 16 vCPUs (AMD EPYC, Intel Xeon).", "HSE06 single point, 3 runs (163 atoms): 745 to 1,022 s each on 16 vCPUs (Intel Xeon)."]}